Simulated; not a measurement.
{"formula": "Ca3InO", "space_group": "P6_3/mmc", "property": "orbital make-up of the electronic states", "method": {"name": "r²SCAN, with Löwdin's projections of the states", "program": "our DFT code", "known_error": "In our tests on 61 crystals, our DFT code and VASP agreed within 0.05 eV on a centre and 1 point on a share nine times in ten, but another choice of orbitals often changes a share by 10 to 60% of itself, and typically moves a centre by 0.1 eV, or by 0.3 for an early metal's d and 0.7 for a metal's p."}, "notes": ["Our DFT code projects the states on free atoms' orbitals, made orthogonal by Löwdin's method, and our own script averages over energy, so counts and shares are approximate.", "A shell's centre is the mean energy of the middle 80% of its filled states, over all its element's atoms, and its marks are the means around their 10% and 90% points. Its count includes its share of the bonds, so a formally empty shell has one too.", "What a shell has below the lowest energy that is counted, as in the 2s bands of N, O and F, is left out, so its count can be short.", "Energies are from the Fermi level, and states are counted down to −12 eV, or −17 for In 5s. A shell may have gaps between its marks, so its centre is a mean and needn't be a level. Weight in a distant band can pull a mark far out, and the centre too.", "Densities of states are of both spins, and are converged to about 5%, except beside narrow peaks and in dips. Those at the Fermi level are averaged over about 0.1 eV, so beside a steep edge they take in its tail.", "The rest of the states lies in shells that aren't named, such as most elements' outer s, or in no orbital, as between the atoms. Most metals' empty p shells aren't projected on, so their neighbours' counts and shares take in part of that weight.", "The empty d shell of Ca is projected on for the shares, and not for the counts.", "The d shell of Ca is wide enough to take in part of the neighbours' states, so its weight at the Fermi level can be too high.", "These states are calculated without spin–orbit coupling, which would split In 5p.", "The remaining notes are on the crystal's structure and ground state.", "r²SCAN can give a metal moments that are too large, or that the real one lacks, and can choose the wrong order."], "values": {"filled_shells": {"In 5s": {"electrons_per_atom": 1.6, "centre_eV": -5.09, "lower_mark_eV": -5.9, "upper_mark_eV": -3.5}, "In 5p": {"electrons_per_atom": 3.6, "centre_eV": -0.96, "lower_mark_eV": -1.9, "upper_mark_eV": -0.2}, "O 2p": {"electrons_per_atom": 5.4, "centre_eV": -4.67, "lower_mark_eV": -5.3, "upper_mark_eV": -3.8}}, "states_at_the_fermi_level_per_eV_per_atom": 0.35, "mean_states_per_eV_per_atom_in_ranges_from_the_fermi_level": {"−1.5 to 0 eV": 0.5, "−0.3 to 0 eV": 0.55, "0 to 0.3 eV": 0.32, "0 to 1.5 eV": 0.22}, "shares_at_the_fermi_level_percent": {"In 5p": 51, "Ca 3d": 39, "O 2p": 1, "In 5s": 1, "the rest": 8}, "states_at_the_fermi_level_per_eV_per_atom_of_its_element": {"Ca 3d": 0.23, "In 5s": 0.014, "In 5p": 0.9, "O 2p": 0.023}}, "structure": {"cell": {"a": 6.906, "c": 5.792}, "sites": [["Ca", "6h", 0.8422, 0.6844, 0.25], ["In", "2c", "1/3", "2/3", 0.25], ["O", "2a", 0, 0, 0]], "relaxed_in": "r²SCAN", "starting_structure": "a calculated one from the Alexandria database"}, "ground_state": {"method": "r²SCAN", "program": "our DFT code", "energy_above_hull_meV_per_atom": 22, "magnetic_order": "ferromagnetic"}, "notes_on_the_results": {"notes": ["Within 1.5 eV of the Fermi level the density of states, per eV and atom and averaged over about 0.1 eV, is highest (0.70) at −0.25 eV. It stays above half of that from −1.98 to +0.08 eV, which reaches beyond those 1.5 eV. Within 1.5 eV of the Fermi level it is lowest (0.031) at +0.80 eV.", "The remaining notes are on the crystal's structure and ground state.", "The crystal lies 22 meV per atom above another structure of this formula, one from Alexandria in space group Pm-3m."]}, "run_times": {"this_property": ["Our DFT code, r²SCAN single point with density of states, 2 runs (10 atoms, 6×6×6 k-mesh, 1,452-point k-mesh for the density of states, spin-polarised): 32 to 34 s each on 16 vCPUs (AMD EPYC).", "Of these, the runs added for the analysis of the shells (methods run: r²SCAN) used 8.5 vCPU-minutes.", "Of these, the runs added for the analysis of the Fermi level (methods run: r²SCAN) used 9.1 vCPU-minutes.", "A calculation may also rest on runs that weren't added for it."]}}